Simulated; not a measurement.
{"formula": "Ba2YGaTe5", "space_group": "Cmc2_1", "property": "an insulator's optical gap, which is its quasiparticle gap less the exciton's binding", "method": {"name": "G₀W₀ with the Wannier–Mott model, starting from the crystal as relaxed in r²SCAN+rVV10", "program": "dft", "as_run": ["Optical gap by G₀W₀, with the Wannier–Mott model in place of the Bethe–Salpeter equation, in the DFT code, from r²SCAN's states on its structure from r²SCAN+rVV10. Spin–orbit coupling, phonons and the ions' screening are left out."], "by_quantity": ["optical gap: G₀W₀ and the Wannier–Mott model, for the lowest exciton, which may be dark or indirect; with the binding by the Wannier–Mott model"], "in_general": "The lowest singlet exciton's binding energy is taken off G₀W₀'s gap from r²SCAN, which copper can make 1 eV too low. Spin–orbit coupling, phonons and the ions' screening are left out. The result missed 45 measured optical gaps above 3 eV by 0.4 eV on average, against HSE06's 0.8. It was 0.3 eV too high in d⁰ and f⁰ oxides under 5 eV, probably partly because our basis is incomplete, and averaged 0.3 too low above 5 eV. The DFT code calculates the quasiparticle levels and solves the equation. Our own scripts extrapolate both in k-points and basis, subtract the binding from the gap, and use the Wannier–Mott formula for an exciton that is too wide.", "caveats": ["No parameter was fitted to measurement, but r²SCAN is G₀W₀'s usual start here because it came nearest to measured gaps in tests, which may have included this crystal."]}, "notes": ["Optical gap by G₀W₀, with the Wannier–Mott model in place of the Bethe–Salpeter equation, in the DFT code, from r²SCAN's states on its structure from r²SCAN+rVV10. Spin–orbit coupling, phonons and the ions' screening are left out."], "structure": {"cell": {"a": 4.467, "b": 20.16, "c": 14.149}, "sites": [["Ba", "4a", 0, 0.1215, 0], ["Ba", "4a", 0, 0.1268, 0.3612], ["Y", "4a", 0, 0.204, 0.6625], ["Ga", "4a", 0, 0.4405, 0.2609], ["Te", "4a", 0, 0.0439, 0.653], ["Te", "4a", 0, 0.2969, 0.0175], ["Te", "4a", 0, 0.3126, 0.3168], ["Te", "4a", 0, 0.3518, 0.6795], ["Te", "4a", 0, 0.4984, 0.9207]], "relaxed_in": "r²SCAN+rVV10", "starting_structure": "a measured one from the Crystallography Open Database"}, "values": {"optical_gap_by_G₀W₀_and_the_Wannier–Mott_model_in_eV": "1.45 (with the binding by the Wannier–Mott model)", "energy_of_the_lowest_direct_exciton_by_G₀W₀_and_the_Wannier–Mott_model_in_eV": 1.45, "excess_of_the_least_direct_gap_over_the_band_gap_by_G₀W₀_before_the_exciton_in_eV": 0, "binding_energy_of_the_exciton_that_the_optical_gap_counts_in_eV": "0.03 (by the Wannier–Mott model)", "band_gap_by_G₀W₀_before_the_exciton_in_eV": 1.48, "is_found_to_have_a_dark_or_weak_lowest_exciton_with_no_bright_line_within_0.4_eV_(counted_as_no_if_its_brightness_isn't_calculated)": false}, "notes_on_the_results": {"notes": ["Band gap by G₀W₀: 1.48 eV, direct, at Γ.", "The bands' curvature at r²SCAN's least direct gap suggests an exciton with a radius of 29 Å, too wide for the equation's k-meshes, so the equation wasn't tried. The Wannier–Mott model stands in, with r²SCAN's masses and an electronic permittivity of 7.56 by perturbation theory. It gives a binding energy of 0.03 eV. The exciton's brightness isn't calculated.", "Optical gap: 1.45 eV, with a numerical error of about 0.06 eV.", "Spin–orbit coupling narrows r²SCAN's gap by 0.23 eV, which isn't included."], "on_the_method": {"caveats": ["The bands' curvature at r²SCAN's least direct gap suggests an exciton with a radius of 29 Å, too wide for the equation's k-meshes, so the equation wasn't tried. The Wannier–Mott model stands in, with r²SCAN's masses and an electronic permittivity of 7.56 by perturbation theory. It gives a binding energy of 0.03 eV."], "uncertainty_of_the_calculation": {"optical gap": "0.06 eV"}}}, "run_times": {"this_calculation": ["G₀W₀@r²SCAN quasiparticle energies with their ground state, 3 runs (18 atoms): from 78 s (5 k-points, 1,571 bands, 100 eV screening cutoff) to 2.7 min (10 k-points, 1,571 bands, 100 eV screening cutoff) on 16 vCPUs, summing to 5.8 min.", "G₀W₀@r²SCAN quasiparticle energies with their ground state (18 atoms, 3 k-points, 1,571 bands, 100 eV screening cutoff): 3.5 min on 4 vCPUs (Intel Xeon).", "G₀W₀@r²SCAN quasiparticle energies with their ground state, 3 runs (18 atoms): from 2.7 min (24 k-points, 1,571 bands, 100 eV screening cutoff) to 10 min (3 k-points, 6,197 bands, 260 eV screening cutoff) on 60 vCPUs, summing to 16 min.", "r²SCAN+rVV10 single point with band energies, 2 runs (18 atoms, 40 k-points): 11 s (bands at 3 k-points) and 21 s (bands at 5 k-points) on 16 vCPUs.", "r²SCAN single point (18 atoms, 20 k-points): 29 s on 4 vCPUs (AMD EPYC).", "r²SCAN single point (18 atoms, 81 k-points): 22 s on 16 vCPUs (AMD EPYC).", "r²SCAN single point with band energies, 3 runs (18 atoms): from 23 s (40 k-points, bands at 16 k-points) to 2.7 min (81 k-points, bands at 53 k-points) on 16 vCPUs, summing to 4.0 min.", "r²SCAN single point with band energies (18 atoms, 40 k-points, bands at 1 k-point): 81 s on 4 vCPUs (Intel Xeon).", "r²SCAN DFPT permittivity and Born charges with their ground state (18 atoms, 144 k-points, 1,056-point k-mesh for the field's response in a reduced basis): 25 min on 32 vCPUs (AMD EPYC).", "r²SCAN+SOC single point with band energies (18 atoms, 24 k-points, with a search for the band edges over many further k-points): 57 s on 16 vCPUs (AMD EPYC).", "Together these used 33 vCPU-hours."]}}